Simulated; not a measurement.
{"formula": "Tl5LaS4", "space_group": "C2/m", "property": "relaxed structure and formation energy", "method": {"name": "r²SCAN+rVV10", "program": "our DFT code"}, "notes": ["A learned potential took the relaxation's first steps, and DFT finished it. No distortion of lower symmetry was looked for, except any that an order of spins or orbitals brings, so the crystal may be unstable against one.", "The values with spin–orbit coupling rest on a further run, with no atom moved. All the others leave it out. In our tests on six compounds, our DFT code and VASP differed by 0.01 eV per atom on average in the coupling's effect on the formation energy.", "The hull is built from a list of measured and predicted phases of these elements, in the same method. Most of those were relaxed by a learned potential and then loosely by DFT, which in a few left the potential's cell as it was.", "Without spin–orbit coupling, which lowers free atoms of Tl, Pb, Bi and Po, the cohesive energy is too high.", "A label such as Tl1 counts that element's sites, in the structure's order.", "Our list of phases has no other structure of this formula, so none was compared.", "Without spin–orbit coupling, a narrow gap in r²SCAN+rVV10 of a compound of Sb, Te, Hg or Tl can be too wide as well as too narrow.", "With spin–orbit coupling a gap in r²SCAN+rVV10 is usually too narrow, so it needn't be nearer the real one than the gap without."], "structure": {"cell": {"a": 18.233, "b": 4.233, "c": 8.297, "beta": 113.67}, "sites": [["Tl", "2a", 0, 0, 0], ["Tl", "4i", 0.2984, 0, 0.1903], ["Tl", "4i", 0.3466, 0, 0.71], ["La", "2c", 0, 0, 0.5], ["S", "4i", 0.1639, 0, 0.5377], ["S", "4i", 0.4603, 0, 0.2416]], "relaxed_in": "r²SCAN+rVV10", "before_relaxation": {"source": "a calculated one from the Alexandria database", "space_group": "C2/m", "cell": {"a": 18.742, "b": 4.25, "c": 8.542, "beta": 110.52}, "sites": [["Tl", "2a", 0, 0, 0], ["Tl", "4i", 0.3116, 0, 0.1922], ["Tl", "4i", 0.343, 0, 0.6904], ["La", "2c", 0, 0, 0.5], ["S", "4i", 0.1612, 0, 0.548], ["S", "4i", 0.4721, 0, 0.2553]]}}, "values": {"formation_energy_eV_per_atom": -0.931, "energy_above_hull_meV_per_atom": 17, "cohesive_energy_eV_per_atom": 3.76, "band_gap_eV": 0.77, "gap_is_direct": false, "least_direct_gap_eV": 1.67, "density_g_per_cm3": 7.3, "volume_Å3_per_atom": 29.32, "magnetic_order": "none", "formation_energy_with_spin_orbit_eV_per_atom": -0.873, "band_gap_with_spin_orbit_eV": 0.65, "least_direct_gap_with_spin_orbit_eV": 1.45, "dimensions_of_bonding": 3, "is_polar": false, "nearest_neighbours_Å": {"Tl–S": 2.81, "La–S": 2.88}, "neighbours": {"Tl1": "4 S at 3.19 Å and 4 Tl at 3.56 Å", "Tl2": "3 S (1 at 2.81 and 2 at 2.97 Å) and 4 Tl (2 at 3.62 and 2 at 3.73 Å)", "Tl3": "4 S (2 at 2.90, 1 at 3.05 and 1 at 3.38 Å) and 4 Tl (2 at 3.56 and 2 at 3.73 Å) [1 more S at 4.05 Å]", "La": "6 S (2 at 2.88 and 4 at 2.89 Å) [LaS₆ octahedron, angles 86 to 94°]", "S1": "1 La at 2.88 Å and 5 Tl (2 at 2.90, 2 at 2.97 and 1 at 3.05 Å)", "S2": "4 Tl (1 at 2.81, 2 at 3.19 and 1 at 3.38 Å) and 2 La at 2.89 Å"}, "lowest_mixture_of_other_formulas": [{"formula": "Tl2S", "space_group": "P3", "share_of_atoms": 0.72, "formation_energy_eV_per_atom": -0.418, "structure_is_from": "the Materials Project"}, {"formula": "TlLa5S8", "space_group": "I-4", "share_of_atoms": 0.28, "formation_energy_eV_per_atom": -2.313, "structure_is_from": "the Materials Project"}], "energy_above_that_mixture_meV_per_atom": 17}, "notes_on_the_results": {"notes": ["Through its 4 S, Tl1 shares edges with 2 Tl and 2 La, and corners with 8 Tl (Tl–S–Tl 66 to 113°) and 4 La. Through its 3 S, Tl2 shares edges with 1 Tl and 2 La, and corners with 9 Tl (Tl–S–Tl 77 to 178°). Through its 4 S, Tl3 shares edges with 3 Tl and 2 La, and corners with 9 Tl (Tl–S–Tl 66 to 178°) and 1 La. Through its 6 S, La shares edges with 10 Tl and 2 La, and corners with 6 Tl.", "The formation energy is relative to hcp Tl, double hcp La and orthorhombic S₈.", "No moments survive from a start with parallel spins.", "The band gap is indirect, from the zone-boundary point k = (1, 0, −0.5) to a point near k = (0.67, 0.43, −0.19). The least direct gap lies at a point near k = (0.21, 0, −0.26). Here k is in the reciprocal axes of the conventional cell."], "on_the_method": {"known_error": "On compounds with a large volume per atom in our tests, it missed measured formation enthalpies by 0.06 eV per atom and volumes by 1.7% on average. Its competing phases and elements may have used any of our builds. Put on one zero, their energies agreed within 0.13 meV per atom in nine of ten, but about one magnetic run in fifty ended in another state."}}, "run_times": {"relaxation_and_ground_state": ["The learned potential PET-MAD, first guess at the structure, which DFT may not use (10 atoms): 13 s on 4 vCPUs (AMD EPYC).", "Our DFT code, r²SCAN+rVV10 single point, 2 runs (10 atoms): 11 s (36 k-points, spin-polarised) and 11 s (48 k-points) on 4 vCPUs (Intel Xeon).", "Our DFT code, r²SCAN+rVV10 relaxation, 2 runs (10 atoms): 12 s (36 k-points, 8 steps) and 13 s (135 k-points, 2 steps) on 16 vCPUs.", "Our DFT code, r²SCAN+rVV10 single point with band energies, 3 runs (10 atoms, 80 k-points): from 3 s (bands at 26 k-points) to 7 s (bands at 52 k-points) on 16 vCPUs (AMD EPYC), summing to 16 s.", "Our DFT code, r²SCAN+rVV10+SOC single point with band energies, 2 runs (10 atoms, 48 k-points): 10 s (bands at 13 k-points) and 26 s (with a search for the band edges over many further k-points) on 16 vCPUs (Intel Xeon).", "Together these used 23 vCPU-minutes."]}}